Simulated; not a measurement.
{"formula": "BaPtSn3", "space_group": "I4mm", "property": "orbital make-up of the electronic states", "method": {"name": "r²SCAN, with Löwdin's projections of the states", "program": "our DFT code", "known_error": "In our tests on 61 crystals, our DFT code and VASP agreed within 0.05 eV on a centre and 1 point on a share nine times in ten, but another choice of orbitals often changes a share by 10 to 60% of itself, and typically moves a centre by 0.1 eV, or by 0.3 for an early metal's d and 0.7 for a metal's p."}, "notes": ["Our DFT code projects the states on free atoms' orbitals, made orthogonal by Löwdin's method, and our own script averages over energy, so counts and shares are approximate.", "A shell's centre is the mean energy of the middle 80% of its filled states, over all its element's atoms, and its marks are the means around their 10% and 90% points. Its count includes its share of the bonds, so a formally empty shell has one too.", "Energies are from the Fermi level, and states are counted down to −12 eV, or −17 for Ba 5p, Sn 5s and Sn 5p. A shell may have gaps between its marks, so its centre is a mean and needn't be a level. Weight in a distant band can pull a mark far out, and the centre too.", "Densities of states are of both spins, and are converged to about 5%, except beside narrow peaks and in dips. Those at the Fermi level are averaged over about 0.1 eV, so beside a steep edge they take in its tail.", "The rest of the states lies in shells that aren't named, such as most elements' outer s, or in no orbital, as between the atoms. Most metals' empty p shells aren't projected on, so their neighbours' counts and shares take in part of that weight.", "The empty d shell of Ba is projected on for the shares, and not for the counts.", "The d shell of Ba is wide enough to take in part of the neighbours' states, so its weight at the Fermi level can be too high.", "These states are calculated without spin–orbit coupling, which would split Ba 5p, Pt 5d and Sn 5p."], "values": {"filled_shells": {"Ba 5p": {"electrons_per_atom": 6.0, "centre_eV": -13.94, "lower_mark_eV": -14.0, "upper_mark_eV": -13.4}, "Pt 5d": {"electrons_per_atom": 9.1, "centre_eV": -3.58, "lower_mark_eV": -4.9, "upper_mark_eV": -2.0}, "Sn 5s": {"electrons_per_atom": 1.6, "centre_eV": -7.29, "lower_mark_eV": -9.8, "upper_mark_eV": -2.2}, "Sn 5p": {"electrons_per_atom": 2.8, "centre_eV": -3.04, "lower_mark_eV": -7.6, "upper_mark_eV": -0.7}}, "states_at_the_fermi_level_per_eV_per_atom": 0.34, "mean_states_per_eV_per_atom_in_ranges_from_the_fermi_level": {"−1.5 to 0 eV": 0.45, "−0.3 to 0 eV": 0.32, "0 to 0.3 eV": 0.34, "0 to 1.5 eV": 0.33}, "shares_at_the_fermi_level_percent": {"Sn 5p": 59, "Pt 5d": 13, "Ba 5d": 13, "Sn 5s": 10, "the rest": 6}, "states_at_the_fermi_level_per_eV_per_atom_of_its_element": {"Ba 5d": 0.21, "Pt 5d": 0.21, "Sn 5s": 0.055, "Sn 5p": 0.33}}, "structure": {"cell": {"a": 4.929, "c": 11.177}, "sites": [["Ba", "2a", 0, 0, 0], ["Pt", "2a", 0, 0, 0.3472], ["Sn", "2a", 0, 0, 0.584], ["Sn", "4b", 0, 0.5, 0.2484]], "relaxed_in": "r²SCAN", "starting_structure": "a calculated one from the Materials Project"}, "ground_state": {"method": "r²SCAN", "program": "our DFT code", "energy_above_hull_meV_per_atom": 0, "magnetic_order": "none"}, "notes_on_the_results": {"notes": ["Within 1.5 eV of the Fermi level the density of states, per eV and atom and averaged over about 0.1 eV, is highest (0.83) at the upper end of that range. Within 1.5 eV of the Fermi level it is lowest (0.16) at +0.95 eV."]}, "run_times": {"this_property": ["Our DFT code, r²SCAN single point with density of states, 2 runs (5 atoms, 8×8×8 k-mesh, 15×15×15 k-mesh for the density of states): 50 s each on 4 vCPUs (AMD EPYC).", "Of these, the runs added for the analysis of the shells used 3.3 vCPU-minutes.", "Of these, the runs added for the analysis of the Fermi level used 3.3 vCPU-minutes."]}}